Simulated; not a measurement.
{"formula": "Y5Al3C4", "space_group": "P4/mbm", "property": "plasma frequency and Fermi velocity", "method": {"name": "r²SCAN", "program": "The DFT code and BoltzTraP2 26.3.1", "known_error": "In our tests on 28 metals, its plasma frequencies missed the measured ones by 13% in the median and were mostly too high, most of all in the magnets Fe and FeSn, at 1.7 and 2.6 times the measured."}, "notes": ["BoltzTraP2 interpolated the bands from 150 irreducible k-points. The sums over the Fermi surface are at 300 K, without spin–orbit coupling. The plasma frequency is Drude's, unscreened. All electrons are taken to have one mean free path λ, which isn't calculated. Correlations that make electrons heavier are left out."], "structure": {"cell": {"a": 10.904, "c": 3.514}, "sites": [["Y", "2c", 0, 0.5, 0.5], ["Y", "8i", 0.0504, 0.2293, 0], ["Al", "2b", 0, 0, 0.5], ["Al", "4h", 0.2043, 0.7043, 0.5], ["C", "4g", 0.1329, 0.6329, 0], ["C", "4h", 0.3378, 0.8378, 0.5]], "relaxed_in": "r²SCAN", "starting_structure": "a calculated one from the Materials Project"}, "values": {"plasma_frequency_eV": 2.23, "rms_fermi_velocity_1e5_m_per_s": 3.03, "resistivity_times_mean_free_path_1e-16_ohm_m2": 32.5, "lowest_plasma_frequency_eV": 1.93, "highest_plasma_frequency_eV": 2.73, "resistivity_times_mean_free_path_along_best_axis_1e-16_ohm_m2": 23.5, "resistivity_times_mean_free_path_along_worst_axis_1e-16_ohm_m2": 40.2}, "ground_state": {"method": "r²SCAN", "program": "dft", "energy_above_hull_meV_per_atom": 10, "magnetic_order": "none"}, "notes_on_the_results": {"notes": ["The plasma frequency is 1.93 eV in the ab plane and 2.73 along c, with a root mean square of 2.23.", "The resistivity times λ is 40.2 × 10⁻¹⁶ Ω m² in the ab plane and 23.5 along c, with a harmonic mean of 32.5."]}, "run_times": {"this_property": ["r²SCAN single point with band energies, 5 runs (24 atoms, 108 k-points): from 12 s (bands at 30 k-points) to 29 s (bands at 320 k-points) on 16 vCPUs (AMD EPYC), summing to 1.8 min.", "BoltzTraP2, band interpolation and Boltzmann transport, 3 runs (24 atoms): from 2 s (4 bands, 30 irreducible k-points) to 2 s (5 bands, 150 irreducible k-points) on 4 vCPUs (AMD EPYC), summing to 6 s.", "Together these used 29 vCPU-minutes."]}}